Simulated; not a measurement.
{"formula": "CoRhSb6", "space_group": "C2/m", "property": "Bader charges", "method": {"name": "r²SCAN, with Bader's analysis of the density", "program": "our DFT code", "known_error": "In our tests on over 100 crystals, our DFT code's and VASP's mean charges of an element differed by 0.01 e in the median, and by about 0.3 e at most, in perchlorates, where our DFT code's match a calculation with all the electrons."}, "notes": ["Sites are numbered by element in the order of the structure's list, and are given only where an element's atoms differ by 0.05 e or more.", "A Bader charge is not an oxidation state: in a salt it's usually smaller, and in an alloy it also counts how the atoms share the space.", "Our own script averages the atoms' charges, and gives any maximum of the density on a bond between two like atoms of a non-metal or metalloid to those atoms.", "The values leave out spin–orbit coupling.", "The remaining notes are on the crystal's structure and ground state.", "r²SCAN puts the magnetic metals Cr, Fe and Co too low in energy beside many of their compounds, so one that has been made can seem unstable, most of all where that element is among its competing phases.", "The ground state's two gaps alone don't show whether spin–orbit coupling has inverted the bands."], "caution": "The crystal's structure or ground state is in some doubt; see the notes after the results.", "values": {"mean_charges_e": {"Co": -0.22, "Rh": -0.62, "Sb": 0.14}, "charges_of_unlike_sites_e": {"Sb1": 0.21, "Sb2": 0.07, "Sb3": 0.14, "Sb4": 0.14}, "mean_basin_volumes_Å3": {"Co": 13.9, "Rh": 19.6, "Sb": 26.5}}, "structure": {"cell": {"a": 12.94, "b": 9.188, "c": 9.186, "beta": 134.75}, "sites": [["Co", "4e", 0.25, 0.25, 0], ["Rh", "4f", 0.25, 0.25, 0.5], ["Sb", "4i", 0.1538, 0, 0.3124], ["Sb", "4i", 0.1585, 0, 0.9916], ["Sb", "8j", 0.0061, 0.3369, 0.6624], ["Sb", "8j", 0.1631, 0.3436, 0.1578]], "relaxed_in": "r²SCAN", "starting_structure": "a calculated one from the Alexandria database"}, "ground_state": {"method": "r²SCAN", "program": "our DFT code", "energy_above_hull_meV_per_atom": 5, "magnetic_order": "none"}, "notes_on_the_results": {"notes": ["The remaining notes are on the crystal's structure and ground state.", "In r²SCAN, a gap as narrow as this crystal's is often half the real one, or less."]}, "run_times": {"this_property": ["Our DFT code, r²SCAN single point with Bader charges (16 atoms, 256 k-points): 47 s on 16 vCPUs (Intel Xeon)."]}}